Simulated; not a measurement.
{"formula": "La4ScMg5", "space_group": "P4/mmm", "property": "relaxed structure and formation energy", "method": {"name": "r²SCAN", "program": "dft", "known_error": "On alloys and other crystals with few anions or none in our tests, it missed measured formation enthalpies by 0.05 eV per atom and volumes by 1.5% on average. Its competing phases and elements may have used any of our builds. Put on one zero, their energies agreed within 0.13 meV per atom in nine of ten, but about one magnetic run in fifty ended in another state."}, "notes": ["The hull is built from a list of measured and predicted phases of these elements, in the same method. Most of those were relaxed by a learned potential and then loosely by DFT, which in a few left the potential's cell as it was.", "In our tests the cohesive energies of 22 transition metals missed by 0.4 eV per atom on average, and a compound carries its elements' errors in proportion.", "The states at the Fermi level are averaged over about 0.1 eV.", "A label such as La1 counts that element's sites, in the structure's order.", "The formation energy is relative to double hcp La, hcp Sc (ferromagnetic in r²SCAN, unlike the real metal; the moments lower that metal by about 40 meV per Sc atom) and hcp Mg.", "Our list of phases has no other structure of this formula, so none was compared."], "caution": "Some of these results are doubtful; see the notes after them.", "structure": {"cell": {"a": 3.878, "c": 19.805}, "sites": [["La", "2g", 0, 0, 0.1884], ["La", "2g", 0, 0, 0.395], ["Sc", "1a", 0, 0, 0], ["Mg", "1d", 0.5, 0.5, 0.5], ["Mg", "2h", 0.5, 0.5, 0.0817], ["Mg", "2h", 0.5, 0.5, 0.292]], "relaxed_in": "r²SCAN", "before_relaxation": {"source": "a calculated one from the Alexandria database", "space_group": "P4/mmm", "cell": {"a": 3.878, "c": 19.599}, "sites": [["La", "2g", 0, 0, 0.1885], ["La", "2g", 0, 0, 0.3953], ["Sc", "1a", 0, 0, 0], ["Mg", "1d", 0.5, 0.5, 0.5], ["Mg", "2h", 0.5, 0.5, 0.0825], ["Mg", "2h", 0.5, 0.5, 0.2922]]}}, "values": {"formation_energy_eV_per_atom": -0.092, "energy_above_hull_meV_per_atom": 28, "cohesive_energy_eV_per_atom": 2.92, "band_gap_eV": 0.0, "states_at_fermi_level_per_eV_per_atom": 0.8, "unenhanced_sommerfeld_coefficient_mJ_per_K2_per_mol_of_atoms": 1.88, "density_g_per_cm3": 4.03, "volume_Å3_per_atom": 29.78, "magnetic_order": "antiferromagnetic", "kind_of_order_is_decided_in_this_method": false, "net_moment_μB_per_formula_unit": 0.0, "dimensions_of_bonding": 3, "is_polar": false, "nearest_neighbours_Å": {"Sc–Mg": 3.18, "La–Mg": 3.42}, "neighbours": {"La1": "8 Mg (4 at 3.42 and 4 at 3.46 Å), 1 Sc at 3.73 Å and 4 La at 3.88 Å", "La2": "8 Mg (4 at 3.42 and 4 at 3.44 Å) and 4 La at 3.88 Å", "Sc": "8 Mg at 3.18 Å and 2 La at 3.73 Å", "Mg1": "8 La at 3.44 Å", "Mg2": "4 Sc at 3.18 Å, 1 Mg at 3.23 Å and 4 La at 3.46 Å", "Mg3": "8 La at 3.42 Å"}, "shortest_distances_of_other_pairs_Å": {"Sc–Sc": 3.88}, "lowest_mixture_of_other_formulas": [{"formula": "LaMg", "space_group": "Pm-3m", "share_of_atoms": 0.6, "formation_energy_eV_per_atom": -0.125, "structure_is_from": "the Materials Project"}, {"formula": "LaMg2", "space_group": "Fd-3m", "share_of_atoms": 0.3, "formation_energy_eV_per_atom": -0.15, "structure_is_from": "the Materials Project"}, {"formula": "Sc", "share_of_atoms": 0.1}], "energy_above_that_mixture_meV_per_atom": 28}, "notes_on_the_results": {"notes": ["DFT reaches this structure both by itself and after a learned potential has taken the relaxation's first steps. No distortion of lower symmetry was looked for, except any that an order of spins or orbitals brings, so the crystal may be unstable against one.", "The magnetic order is undecided, since the lowest states are too close to rank with confidence. Only some starts reach its moments, and DFT often gives such a metal moments that the real one lacks, so this one's may not be real."]}, "run_times": {"relaxation_and_ground_state": ["The learned potential PET-MAD, first guess at the structure, which DFT may not use (10 atoms): 13 s on 4 vCPUs (Intel Xeon).", "r²SCAN single point, 10 runs (10 atoms): from 13 s (128 k-points, light settings) to 53 s (196 k-points, spin-polarised, light settings) on 4 vCPUs (AMD EPYC), summing to 5.7 min.", "r²SCAN single point, 12 runs (spin-polarised): from 13 s (20 atoms, 64 k-points, light settings) to 67 s (20 atoms, 81 k-points, light settings) on 16 vCPUs (AMD EPYC), summing to 6.2 min.", "r²SCAN relaxation, 3 runs (10 atoms, 128 k-points, spin-polarised): from 20 s (2 steps) to 41 s (7 steps) on 16 vCPUs (AMD EPYC), summing to 98 s.", "r²SCAN relaxation (10 atoms, 50 k-points, spin-polarised, 3 steps): 28 s on 4 vCPUs (AMD EPYC).", "r²SCAN single point with band energies (20 atoms, 162 k-points, bands at 70 k-points, spin-polarised): 1.8 min on 16 vCPUs (AMD EPYC).", "Together these used 3.0 vCPU-hours."]}}